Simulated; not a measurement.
{"formula": "Na3Co(CO3)(PO4)", "space_group": "P2_1", "property": "electronic permittivity and Born charges", "method": {"name": "HSE06 perturbation theory, with the ions held, on the structure from r²SCAN+U (U = 2.3 eV on Co), in its magnetic order and averaged over that order's domains", "program": "dft", "known_error": "In our tests of HSE06 on 15 magnetic insulators, beside four in which it gave no value or didn't finish, the electronic permittivity was typically 6% from the measured one, and no crystal's mean error was much over 10%, except in two compounds of Eu, whose values were 20 and 51% too high."}, "notes": ["The indices and the reflectance, at normal incidence, hold well below the gap and above the vibrations, and the polarisability is by Clausius and Mossotti's relation. A single permittivity is a mean over directions, and the single index and the reflectance follow from the mean electronic permittivity. The principal indices are listed lowest first, and the birefringence is their spread.", "Tensors have x along a and y in the plane of a and b, and a Born tensor is that of the atom at its site's listed position, with a row for each direction of the field. An element's sites are numbered in the structure's order.", "The structure's stability wasn't tested in HSE06.", "The remaining notes are on the crystal's structure and ground state.", "In our tests on oxides, the gap in r²SCAN with a U missed measured ones by 0.5 eV on average, and was about as often too wide as too narrow.", "r²SCAN+U can choose the wrong magnetic order, or give one to a crystal that really has none.", "With a U, an order of the d orbitals can distort a crystal far more than it really does."], "values": {"electronic_permittivity": 2.49, "refractive_index": 1.58, "principal_refractive_indices": [1.546, 1.581, 1.607], "birefringence": 0.061, "reflectance_below_the_gap": 0.05, "electronic_polarisability_Å3_per_formula_unit": 11.9, "electronic_permittivity_tensor": [[2.5, 0, 0], [0, 2.39, 0], [0, 0, 2.58]], "born_charges_e": [{"site": "Na1", "mean": 1.09, "tensor": [[1.1, 0, 0.02], [0, 1.0, 0], [0, 0, 1.16]]}, {"site": "Na2", "mean": 1.12, "tensor": [[1.18, 0.03, -0.02], [0.02, 1.07, -0.01], [0.02, 0.04, 1.12]]}, {"site": "Na3", "mean": 1.13, "tensor": [[1.19, -0.03, -0.01], [-0.01, 1.07, 0.01], [0.02, -0.04, 1.12]]}, {"site": "Co", "mean": 2.26, "tensor": [[1.94, -0.02, 0.12], [0, 2.43, 0.02], [-0.12, 0.03, 2.4]]}, {"site": "C", "mean": 2.07, "tensor": [[2.62, -0.04, -0.02], [-0.07, 0.31, 0], [-0.06, 0, 3.29]]}, {"site": "P", "mean": 3.41, "tensor": [[3.43, -0.04, -0.34], [0.01, 3.58, 0.02], [0.32, -0.01, 3.21]]}, {"site": "O1", "mean": -1.43, "tensor": [[-1.9, 0.02, 0.39], [0.04, -0.72, -0.04], [0.42, -0.02, -1.68]]}, {"site": "O2", "mean": -1.67, "tensor": [[-1.94, 0.03, 0.8], [-0.01, -1.16, 0.02], [0.51, 0, -1.92]]}, {"site": "O3", "mean": -1.69, "tensor": [[-1.2, 0.19, -0.09], [0.26, -2.43, 0.45], [-0.17, 0.42, -1.45]]}, {"site": "O4", "mean": -1.69, "tensor": [[-1.18, -0.16, -0.08], [-0.26, -2.45, -0.45], [-0.16, -0.44, -1.45]]}, {"site": "O5", "mean": -1.46, "tensor": [[-1.04, 0, 0.08], [0.01, -0.76, -0.01], [0.07, 0, -2.6]]}, {"site": "O6", "mean": -1.68, "tensor": [[-2.37, -0.01, -0.43], [0.03, -1.18, 0.01], [-0.46, -0.01, -1.48]]}, {"site": "O7", "mean": -1.44, "tensor": [[-1.84, 0.02, -0.42], [0, -0.76, 0.02], [-0.4, 0, -1.74]]}]}, "structure": {"cell": {"a": 5.103, "b": 6.612, "c": 8.879, "beta": 90.35}, "sites": [["Na", "2a", 0.2327, 0, 0.0814], ["Na", "2a", 0.2494, 0.2514, 0.7364], ["Na", "2a", 0.2487, 0.7469, 0.7364], ["Co", "2a", 0.2176, 0.5035, 0.3561], ["C", "2a", 0.2723, 0.4997, 0.0624], ["P", "2a", 0.2969, 0.9994, 0.4135], ["O", "2a", 0.0483, 0.5031, 0.1293], ["O", "2a", 0.1613, 0.9973, 0.5671], ["O", "2a", 0.2198, 0.1859, 0.3187], ["O", "2a", 0.2226, 0.8132, 0.3166], ["O", "2a", 0.2834, 0.4991, 0.9181], ["O", "2a", 0.4024, 0.4984, 0.5598], ["O", "2a", 0.4828, 0.4965, 0.1431]], "relaxed_in": "r²SCAN+U (U = 2.3 eV on Co)", "starting_structure": "a calculated one from the Materials Project"}, "ground_state": {"method": "r²SCAN+U", "program": "dft", "energy_above_hull_meV_per_atom": 0, "magnetic_order": "antiferromagnetic"}, "notes_on_the_results": {"notes": ["The remaining notes are on the crystal's structure and ground state.", "The crystal's structure is within 0.1 Å of space group P2_1/m.", "The crystal's relaxation began in space group P2_1/m with 26 atoms in the primitive cell, and didn't keep that symmetry."]}, "run_times": {"this_property": ["HSE06 single point (52 atoms, 8 k-points, spin-polarised): 25 min on 16 vCPUs (AMD EPYC).", "HSE06 DFPT permittivity and Born charges with their ground state (52 atoms, 8 k-points, further k-points of its own for the field's response, spin-polarised): 12 min on 32 vCPUs (AMD EPYC).", "Together these used 13 vCPU-hours."]}}